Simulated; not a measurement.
{"formula": "HgCr2S4", "space_group": "Fd-3m", "property": "the optical frequencies, with the atoms that move in each", "method": {"name": "lattice dynamics at Γ, starting from the crystal as relaxed in HSE06+D3", "program": "our DFT code", "run_in": "HSE06+D3", "as_run": ["Our DFT code calculated the vibrations at Γ by perturbation theory in HSE06+D3, for the relaxed crystal, in its magnetic order. The force constants come from a coarser k-mesh than usual, on which soft polar vibrations come out too soft."], "in_general": "The harmonic frequencies at the zone centre of the primitive cell are calculated in the ground state's own method and magnetic order, for a metal or an insulator. They leave out the longitudinal shift, anharmonicity and the rest of the zone, so they can't show that a crystal is stable. Against 15 or more crystals' measurements, r²SCAN's and HSE06's highest frequency was typically 2 or 3% off, more if soft. Our DFT code gives the force constants, or VASP the forces on displaced atoms, from which our own scripts take them. The scripts impose the crystal's symmetry and the acoustic sum rule, and find the modes."}, "notes": ["Our DFT code calculated the vibrations at Γ by perturbation theory in HSE06+D3, for the relaxed crystal, in its magnetic order. The force constants come from a coarser k-mesh than usual, on which soft polar vibrations come out too soft."], "caution": "Some of these results are doubtful; see the notes after them.", "structure": {"origin_choice": 2, "cell": {"a": 10.181}, "sites": [["Hg", "8a", 0.125, 0.125, 0.125], ["Cr", "16d", 0.5, 0.5, 0.5], ["S", "32e", 0.2653, 0.2653, 0.2653]], "relaxed_in": "HSE06+D3", "starting_structure": "a calculated one from the Materials Project"}, "values": {"lowest_optical_vibration_at_Γ_in_cm⁻¹": 71, "highest_vibration_at_Γ_without_the_longitudinal_shift_in_cm⁻¹": 405}, "notes_on_the_results": {"notes": ["Optical vibrations at Γ in cm⁻¹, each with the element that has the largest share of its kinetic energy: 71 (×3, 97% Hg), 79 (×3, 46% Hg), 132 (×3, 54% Cr), 212 (×2, 71% Cr), 247 (×3, 61% Cr), 249 (×3, 100% S), 267 (×2, 100% S), 284 (×3, 99% S), 314 (×2, 71% S), 317 (83% Cr), 320 (×3, 54% S), 342 (×3, 53% Cr), 352 (×3, 98% S), 386 (×3, 63% S), 402 (83% S), 405 (100% S). In a polar crystal these are the transverse frequencies.", "Each element's frequency in cm⁻¹, if one of its atoms moved in every primitive cell, all in step, with the other atoms held, as a root mean square over sites and directions: Hg 91, Cr 269 and S 297. The root mean square of all the frequencies at Γ, with the three acoustic ones as zero, is 269 cm⁻¹."], "on_the_method": {"caveats": ["D3's coefficients change steeply with this crystal's size, which may have given it a false cell, energy, modulus or magnetic order."]}}, "run_times": {"this_calculation": ["Our DFT code, HSE06+D3 DFPT Γ-point phonons with their ground state (14 atoms, 16 k-points, spin-polarised): 3.4 min on 32 vCPUs (AMD EPYC)."]}}